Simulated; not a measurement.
{"formula": "Zn4Se3S", "space_group": "P-43m", "property": "a calculation that gave no result", "of": {"calculation": "a search for hops in a learned potential", "settings": {"ion": "S", "by": "interstitial"}}, "method": {"name": "a search for hops in a learned potential, for the crystal as relaxed in r²SCAN", "program": "UPET 0.3.1, and the DFT code"}, "notes": ["The remaining notes are on the crystal's structure and ground state.", "The gap in r²SCAN is typically 20 to 30% too narrow, by our tests."], "caution": "Some of these results are doubtful; see the notes after them.", "structure": {"cell": {"a": 5.597}, "sites": [["Zn", "4e", 0.2436, 0.2436, 0.2436], ["Se", "3c", 0, 0.5, 0.5], ["S", "1a", 0, 0, 0]], "relaxed_in": "r²SCAN", "starting_structure": "an ordered model of a disordered alloy, made by putting other elements into a structure from the Materials Project or the Crystallography Open Database and relaxing it with the learned potential PET-OMat"}, "ground_state": {"method": "r²SCAN", "program": "dft", "energy_above_hull_meV_per_atom": 7, "magnetic_order": "none"}, "notes_on_the_results": {"notes": ["No barrier is given for interstitial S, since the learned potential PET-MAD lets the extra S bond to another, as a neutral atom would and an ion wouldn't, so it may have missed the ion's own hops. So DFT had no sound path to calculate. The search ran in the learned potential PET-MAD, in a supercell of 64 atoms that repeats every 11.2 Å, with the crystal's lattice held. The interstitial and its saddles were then relaxed again in a cell of 256 atoms (19.4 Å), whose energies are given. The potential has no notion of charge. The interstitial can rest in several forms. Form A is a pair of S atoms 2.05 Å apart that share one S site. Form B, which is 0.20 eV higher, is at (0.10, 0.31, 0.56), with 1 Se at 2.21 Å and 2 Zn at 2.25 to 2.34 Å (1 atom of Se has moved 1.1 Å). Energies are counted from the interstitial's lowest form. The interstitial's lowest hops are one from form A to form A, of 0.89 Å along ⟨110⟩, with its saddle at 0.02 eV; one from form A to form A, in which 2 atoms move together, by 0.90 and 0.90 Å, at 0.03 eV; one from form A to form A, in which the interstitial only turns in place, 2 atoms moving by 0.88 and 0.88 Å, at 0.16 eV; one from form B to form B, of 1.28 Å, at 0.35 eV; one from form B to form B, of 1.95 Å along ⟨110⟩, at 0.45 eV. Of 14 candidate hops, 10 were followed to a saddle, and 1 of those proved to be several hops in a row. As the potential relaxes them, without DFT, the hops that it followed to a saddle cross the crystal in all three directions at 0.56 eV. That figure doesn't count as a value. Every barrier, place, length and energy here, but the perfect crystal's, comes from structures that the learned potential relaxed and DFT didn't. In the supercell the potential has 0.54 eV for the saddle that limits its own easiest path, and on the same structures, with no atom moved, a second potential, PET-OMat, has 0.50 eV.", "In hindsight, the atoms don't move in step in the hop whose moves are 0.90 and 0.90 Å, though they're said to move together. At the top of its path, at least one of them has under a third of the fastest one's pace, for the length of its move."]}, "run_times": {"this_calculation": ["The learned potential PET-MAD, relaxations and nudged elastic bands for an interstitial's hops (65 atoms, at least 10 paths, minima and saddles relaxed again with 257 atoms): 25 min on 16 vCPUs (AMD EPYC)."]}}